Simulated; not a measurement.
{"formula": "YGaO3", "space_group": "Pnma", "property": "large polarons", "method": {"name": "r²SCAN, by Fröhlich's model and Feynman's solution of it, from the band masses, the Born charges and the vibrations at Γ", "program": "dft", "known_error": "In our tests on six simple semiconductors and halides, the electrons' coupling lay within 20% of the value that follows from measurements in five (listed by Devreese, arXiv:cond-mat/0004497) and was half of it in CuCl (whose measured phonon we took from memory), and holes, edges of d or f bands and compounds of Pb, Bi or Po weren't tested."}, "notes": ["Masses are in electron masses, at the polar phonons' energy from each band edge, and α is the Fröhlich coupling. The model leaves out short-range forces, which can trap a carrier whatever its α.", "Here k is in the reciprocal vectors of the cell that is given.", "The remaining notes are on the crystal's structure and ground state.", "The gap in r²SCAN is typically 20 to 30% too narrow, by our tests."], "structure": {"cell": {"a": 5.535, "b": 7.547, "c": 5.256}, "sites": [["Y", "4c", 0.0671, 0.25, 0.4821], ["Ga", "4a", 0, 0, 0], ["O", "4c", 0.4651, 0.25, 0.6057], ["O", "8d", 0.197, 0.5543, 0.6952]], "relaxed_in": "r²SCAN", "starting_structure": "a calculated one from the Materials Cloud three-dimensional crystals database, as copied in the data set Massive Atomic Diversity"}, "values": {"electron_frohlich_coupling": 1.76, "electron_polaron_binding_meV": 132, "electron_polaron_mass_m_e": 0.68, "hole_frohlich_coupling": 4.3, "hole_polaron_binding_meV": 339, "hole_polaron_mass_m_e": null, "mean_longitudinal_polar_phonon_meV": 74}, "ground_state": {"method": "r²SCAN", "program": "dft", "energy_above_hull_meV_per_atom": 31, "magnetic_order": "none"}, "notes_on_the_results": {"notes": ["ε∞ is 4.20 and ε₀ is 19.0, and 1/ε∞ − 1/ε₀, as a mean over directions, is 0.185. The longitudinal polar modes that screen most lie between 65 and 82 meV.", "Electrons, at Γ: the conductivity mass is 0.48, and α uses ⟨√m⟩² = 0.48. Summed over the polar modes, α is 1.76, and with a mean phonon of 74 meV the length √(ħ/2mω) is 10.4 Å. The polaron is bound by 132 meV, and its mass is 0.68.", "Holes, at Γ: the conductivity mass is 3.6, and α uses ⟨√m⟩² = 2.9. Summed over the polar modes, α is 4.30, and with a mean phonon of 74 meV the length √(ħ/2mω) is 4.2 Å. The polaron is bound by 339 meV, and its mass is 13. With the band's anisotropy, the coupling adds to the polaron's mass, to first order, as α = 5.24 would in a round band. By direction and band, the masses run from about 0.57 to 5.6 or more, so one mass stands for them only roughly. So heavy a carrier, with so short a length, may really be a small polaron, which this model doesn't describe. Many carriers would lie further from the edge than the band was followed, so the conductivity mass and the polaron's mass are rough. The band is no ellipsoid, and by a rough estimate its warping could change the polaron's mass by over a fifth. So the polaron's mass counts as no value. Another valley at a point near k = (0.43, 0, 0.42), 0.05 eV further from the gap, is left out.", "Each band within 0.12 eV of an edge is calculated out to 0.4 Å⁻¹ from it, and interpolated smoothly between the calculated directions. The conductivity mass is from the carriers' mean squared speed in those bands, by Boltzmann's weights. Their kT is set to two fifths of the phonons' energy, so that a parabolic band's current would be carried at that energy.", "For the coupling and the range of masses, a band is taken as a parabola in each direction, which understates α and the polaron's mass where it flattens further out. Where it doesn't reach the phonons' energy, the parabola is fitted where it comes nearest to that, and is rough. In the coupling, a split-off band counts by its Boltzmann factor at 300 K, or is left out if it's over 0.04 eV away and flat in some direction. A polaron's mass is the conductivity mass times the factor that Feynman's whole solution gives for the ellipsoid that best fits its band."]}, "run_times": {"this_property": ["r²SCAN DFPT Γ-point phonons, permittivity and Born charges with their ground state (20 atoms, 54 k-points, 96-point k-mesh for the field's response in a reduced basis): 3.8 min on 16 vCPUs (AMD EPYC).", "r²SCAN single point with band energies (20 atoms, 54 k-points, bands at 56 k-points): 4 s on 16 vCPUs (AMD EPYC).", "r²SCAN single point with band energies, 17 runs (20 atoms, 54 k-points): from 12 s to 60 s (both of those: bands at 15 k-points) on 4 vCPUs (Intel Xeon), summing to 7.1 min.", "Together these used 90 vCPU-minutes."]}}